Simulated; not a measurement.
{"formula": "TlPbPO4", "space_group": "P2_1/m", "property": "refractive index and optical absorption", "method": {"name": "r²SCAN+rVV10 by independent particles, moved to HSE06's gap, without excitons, local fields, phonons or spin–orbit coupling", "program": "dft", "known_error": "In our tests on 54 crystals with direct gaps over 1.2 eV, it missed the refractive index measured below the gap by 3% on average, while Abbe numbers were about a quarter too high, and absorption near the edge was often only half the measured."}, "notes": ["Local fields would lower the index and the absorption most for light polarised perpendicular to its chains. If p, d or f levels of Tl and Pb form a band edge, spin–orbit coupling mixes them, which can shrink the spread between polarisations.", "The onsets share the error of HSE06's gap. In our tests on 56 compounds of Tl, Pb or Bi, HSE06 without spin–orbit coupling missed the measured gap by 0.5 eV on average, and was usually too wide.", "Coordinates of k are in the reciprocal axes of the conventional cell.", "The remaining notes are on the crystal's structure and ground state.", "The gap in r²SCAN+rVV10 is typically 20 to 30% too narrow, by our tests.", "With spin–orbit coupling a gap in r²SCAN+rVV10 is usually too narrow, so it needn't be nearer the real one than the gap without."], "caution": "Some of these results are doubtful; see the notes after them.", "structure": {"cell": {"a": 6.518, "b": 5.518, "c": 7.767, "beta": 116.85}, "sites": [["Tl", "2e", 0.1278, 0.25, 0.4088], ["Pb", "2e", 0.6574, 0.25, 0.897], ["P", "2e", 0.1186, 0.25, 0.8549], ["O", "2e", 0.0986, 0.25, 0.0453], ["O", "2e", 0.8813, 0.25, 0.6793], ["O", "4f", 0.256, 0.0226, 0.8464]], "relaxed_in": "r²SCAN+rVV10", "starting_structure": "a calculated one from the Alexandria database"}, "values": {"refractive_index_at_long_wavelengths": 1.93, "electronic_permittivity": 3.72, "refractive_index_at_589_nm": 1.98, "refractive_index_at_589_nm_by_polarisation": {"along b": 1.96, "at 25° from a": 1.97, "at 52° from c": 1.99}, "birefringence_at_long_wavelengths": 0.027, "birefringence_at_589_nm": 0.032, "abbe_number": 27, "onset_of_direct_absorption_at_1_per_μm_eV": 4.53, "onset_above_band_gap_eV": 0.27, "onset_of_direct_absorption_at_10_per_μm_eV": 4.95, "direct_absorption_at_589_nm_per_μm": 0, "efficiency_of_an_ideal_solar_cell_0.5_μm_thick_by_direct_absorption_percent": 0.0}, "ground_state": {"method": "r²SCAN+rVV10", "program": "dft", "energy_above_hull_meV_per_atom": 53, "magnetic_order": "none"}, "notes_on_the_results": {"notes": ["Every transition is moved up by 0.84 eV, which makes the least direct gap 4.53 eV, as in HSE06. The band gap in HSE06 is 4.26 eV, and without phonons nothing is absorbed between the two.", "The transition across r²SCAN+rVV10's least direct gap, at the zone-boundary point k = (0.5, 0.5, −0.5), is allowed: its Kane energy 2|p|²/m is 1.91 eV, as a mean over polarisations. Several states lie at each end, and the Kane energy is summed over those at one end.", "Some polarisation reaches 1 per μm at 4.53 eV, and at 4.90 eV all of them do, a spread of 0.36 eV. The first polarisation lies at 16° from c and the last at 52° from a, 81° apart.", "Up to 12 eV, the mean ε₂, smoothed by 0.1 eV, has peaks of 5.2 at 7.2 eV and 4.4 at 8.4 eV.", "Spin–orbit coupling, which is left out, narrows the least direct gap by 0.17 eV, and may move the onsets by as much."]}, "run_times": {"this_property": ["HSE06 single point with band energies (14 atoms, 24 k-points, bands at 7 k-points): 7 s on 16 vCPUs (AMD EPYC).", "r²SCAN+rVV10 single point with independent-particle optics (14 atoms, 72 k-points, 36-point k-mesh for the optics, 106 bands, k·p interpolation between the k-points): 60 s on 4 vCPUs (Intel Xeon).", "r²SCAN+rVV10 single point with independent-particle optics (14 atoms, 72 k-points, 1 k-point for the optics, 28 empty bands): 45 s on 4 vCPUs (Intel Xeon).", "Together these used 8.9 vCPU-minutes."]}}